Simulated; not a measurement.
{"material": "P4₂/mnm MgTa₂O₆(100) on Pnma GeSe(100)", "family": "junctions of semiconductors and insulators", "design": {"substrate": "GeSe", "film": "MgTa2O6", "fit": 1}, "method": "One abrupt interface between two stoichiometric slabs in vacuum, at 0 K, with the film strained to the substrate. Indices are on the axes of each space group's standard setting. Each crystal was relaxed beforehand in r²SCAN+rVV10 in VASP. The learned potential PET-MAD ranked its faces and endings, and with D3 chose the arrangement, and but for magnetic metals and some other magnets set the film's thinning and inner displacements and each slab's far face, which DFT holds as they are. r²SCAN+rVV10 in our DFT code (PAW, 480 eV, dipole correction) relaxed up to 6 Å on each side of the interface, and the same atoms of each slab alone, for up to three pairs of endings. The values are those of the pair with the highest work of separation less the cost of its two cuts, which is the potential's less what the bare slabs gain in DFT. Band edges are those of the unstrained bulk crystals in HSE06, plus any spin–orbit shift from r²SCAN in VASP, lined up by the atoms' potentials in each slab's middle, and followed to the interface along any field there.", "check_against_measurements": {"summary": "The valence offsets were compared with published measurements on 103 pairs, whatever face was measured, and the conduction offsets on 40, many of them derived from measured gaps. They were 0.91 and 0.93 eV off (root mean square). Half of the valence offsets were within 0.38 eV, but 19 missed by over 1 eV, and the worst by 3.9 eV. Sorted afterwards, those with a face that is said to be made neutral by a partly filled plane, or with a warning of a field, did no better than predicting no change, and those with a gap of over 6 eV were about 1.2 eV off. The work and the dipole are unchecked. About a fifth of the library was added after this comparison: most of its magnets, ordered alloys and semimetals, every crystal of over 24 atoms, and those with Pr, Nd or a noble gas.", "properties": {"valence offset": {"bar": "missed, with a mean error in a change of 0.92 eV, against a bar of 0.35 and 1.76 for predicting no change", "least_change_taken_as_resolved": "0.95 eV"}, "conduction offset": {"bar": "missed, with a mean error in a change of 0.70 eV, against a bar of 0.35 and 1.42 for predicting no change", "least_change_taken_as_resolved": "0.95 eV"}}}, "warnings": ["Nothing tests how far the two crystals would react in time, or whether this interface could be grown. Other faces, endings or oxygen contents can give very different values."], "caution": "Some of these results are doubtful; see the notes after them.", "substrate": {"formula": "GeSe", "space_group": "Pnma", "lattice_lengths_A": [10.904, 3.785, 4.571], "face": "(100)", "cells_in_the_ending": 1, "outer_planes_before_relaxing": "GeSe, GeSe at 2.6 Å", "on_the_relaxed_bare_face": "each element's outermost atom lies at a depth of 0.0 Å for Ge and 0.2 Å for Se", "hse06_gap_eV": 1.33, "r2scan_rvv10_gap_without_spin_orbit_coupling_eV": 1.04, "spin_orbit_coupling_included": true, "bare_ionisation_energy_eV": 4.96, "bare_electron_affinity_eV": 3.63}, "film": {"formula": "MgTa2O6", "space_group": "P4_2/mnm", "lattice_lengths_A": [4.706, 4.706, 9.176], "face": "(100)", "cells_in_the_ending": 1, "outer_planes_before_relaxing": "O₃, MgTa₂ at 1.0 Å, O₃ at 1.9 Å, O₃ at 2.4 Å", "on_the_relaxed_bare_face": "each element's outermost atom lies at a depth of 0.0 Å for O, 0.9 Å for Mg and 1.0 Å for Ta", "note": "The lattice lengths are the unstrained crystal's, and the bare levels the strained film's.", "hse06_gap_eV": 4.44, "r2scan_rvv10_gap_without_spin_orbit_coupling_eV": 3.41, "spin_orbit_coupling_included": true, "bare_ionisation_energy_eV": 8.79, "bare_electron_affinity_eV": 4.35}, "fit": "2 cells of MgTa₂O₆(100) on 5 of GeSe(100), with [010] along [001], in 86.5 Å² and 244 atoms; the film is strained by +3.1% and −2.9% in the plane and +0.4% along its normal", "values": {"valence_offset_eV": -3.95, "conduction_offset_eV": -0.84, "work_of_separation_J_per_m2": 0.29, "shortest_distance_across_A": 2.8, "interface_dipole_eV": -0.12, "alignment": "staggered (type II), with the lower conduction edge in MgTa₂O₆ and the higher valence edge in GeSe"}, "standard_errors": {}, "definitions": {"valence_offset_eV": "The film's valence edge less the substrate's.", "conduction_offset_eV": "The film's conduction edge less the substrate's.", "work_of_separation_J_per_m2": "The energy to part the interface into two relaxed slabs, with the film still strained.", "shortest_distance_across_A": "The shortest distance between an atom of the substrate and one of the film.", "interface_dipole_eV": "How far joining raises the film's levels against the substrate's, from where a common vacuum level puts them."}, "search": ["the learned potential PET-MAD, with D3's dispersion, relaxed 32 placings, and has a work of separation of 0.39 J/m² for this one", "GeSe ends, before relaxing and in one cell of its face, in GeSe, GeSe at 2.6 Å", "MgTa₂O₆ ends, before relaxing and in one cell of its face, in O₃, MgTa₂ at 1.0 Å, O₃ at 1.9 Å, O₃ at 2.4 Å"], "other_endings": [], "bonding": "shortest distance across 2.80 Å (O–Ge, the film's atom first); contacts within 1.17 times their covalent radii and 0.7 Å of both atoms' shortest: none", "structure": {"cell_A": [[0.0, 4.571, 0.0], [-18.927, 0.0, 0.0], [0.0, 0.0, 60.48]], "symbols": "Ge Se Se Ge Ge Se Se Ge Ge Se Se Ge Ge Se Se Ge Ge Se Se Ge Ge Se Se Ge Ge Se Se Ge Ge Se Se Ge Ge Se Se Ge Ge Se Se Ge Ge Se Se Ge Ge Se Se Ge Ge Se Se Ge Ge Se Se Ge Ge Se Se Ge Ge Se Se Ge Ge Se Se Ge Ge Se Se Ge Ge Se Se Ge Ge Se Se Ge Ge Se Se Ge Ge Se Se Ge Ge Se Se Ge Ge Se Se Ge Ge Se Se Ge O O O Mg Ta Ta O O O O O O Mg Ta Ta O O O O O O Mg Ta Ta O O O O O O Mg Ta Ta O O O O O O Mg Ta Ta O O O O O O Mg Ta Ta O O O O O O Mg Ta Ta O O O O O O Mg Ta Ta O O O O O O Mg Ta Ta O O O O O O Mg Ta Ta O O O O O O Mg Ta Ta O O O O O O Mg Ta Ta O O O O O O Mg Ta Ta O O O O O O Mg Ta Ta O O O O O O Mg Ta Ta O O O O O O Mg Ta Ta O O O", "substrate_atoms": 100, "positions_from_the_learned_potential_A": [[-12.31, 2.82, 7.27], [-14.2, 4.54, 7.48], [-12.3, 2.26, 9.74], [-14.2, 0.55, 9.96], [-12.3, 4.04, 12.79], [-14.2, 2.34, 13.05], [-12.3, 0.05, 15.28], [-14.2, 1.75, 15.55], [-12.3, 2.82, 18.24], [-14.2, 4.52, 18.51], [-12.3, 2.23, 20.73], [-14.2, 0.53, 21.0], [-12.3, 4.04, 23.69], [-14.2, 2.34, 23.96], [-12.3, 0.05, 26.19], [-14.2, 1.75, 26.45], [-12.24, 2.93, 29.37], [-14.15, 0.09, 29.46], [-12.3, 2.38, 31.87], [-14.2, 0.64, 31.95], [-8.52, 2.82, 7.27], [-10.41, 4.54, 7.48], [-8.52, 2.26, 9.74], [-10.41, 0.55, 9.96], [-8.52, 4.04, 12.79], [-10.41, 2.34, 13.05], [-8.52, 0.05, 15.28], [-10.41, 1.75, 15.55], [-8.52, 2.82, 18.24], [-10.41, 4.52, 18.51], [-8.52, 2.23, 20.73], [-10.41, 0.53, 21.0], [-8.52, 4.04, 23.69], [-10.41, 2.34, 23.96], [-8.52, 0.05, 26.19], [-10.41, 1.75, 26.45], [-8.5, 2.93, 29.4], [-10.38, 0.08, 29.5], [-8.5, 2.37, 31.92], [-10.4, 0.63, 32.08], [-4.74, 2.82, 7.27], [-6.63, 4.54, 7.48], [-4.73, 2.26, 9.74], [-6.63, 0.55, 9.96], [-4.73, 4.04, 12.79], [-6.62, 2.34, 13.05], [-4.73, 0.05, 15.28], [-6.62, 1.75, 15.55], [-4.73, 2.82, 18.24], [-6.62, 4.52, 18.51], [-4.73, 2.23, 20.73], [-6.62, 0.53, 21.0], [-4.73, 4.04, 23.69], [-6.62, 2.34, 23.96], [-4.73, 0.05, 26.19], [-6.62, 1.75, 26.45], [-4.76, 2.93, 29.37], [-6.62, 0.09, 29.5], [-4.7, 2.38, 31.87], [-6.59, 0.63, 32.09], [-0.95, 2.82, 7.27], [-2.84, 4.54, 7.48], [-0.95, 2.26, 9.74], [-2.84, 0.55, 9.96], [-0.95, 4.04, 12.79], [-2.84, 2.34, 13.05], [-0.95, 0.05, 15.28], [-2.84, 1.75, 15.55], [-0.95, 2.82, 18.24], [-2.84, 4.52, 18.51], [-0.95, 2.23, 20.73], [-2.84, 0.53, 21.0], [-0.95, 4.04, 23.69], [-2.84, 2.34, 23.96], [-0.95, 0.05, 26.19], [-2.84, 1.75, 26.45], [-0.95, 2.95, 29.28], [-2.85, 0.09, 29.46], [-0.93, 2.4, 31.75], [-2.8, 0.64, 31.95], [-16.09, 2.82, 7.27], [-17.98, 4.54, 7.48], [-16.09, 2.26, 9.74], [-17.98, 0.55, 9.96], [-16.09, 4.04, 12.79], [-17.98, 2.34, 13.05], [-16.09, 0.05, 15.28], [-17.98, 1.75, 15.55], [-16.09, 2.82, 18.24], [-17.98, 4.52, 18.51], [-16.09, 2.23, 20.73], [-17.98, 0.53, 21.0], [-16.09, 4.04, 23.69], [-17.98, 2.34, 23.96], [-16.09, 0.05, 26.19], [-17.98, 1.75, 26.45], [-16.05, 2.95, 29.28], [-17.97, 0.09, 29.46], [-16.07, 2.4, 31.75], [-17.96, 0.67, 31.95], [-2.01, 3.55, 53.2], [-5.53, 3.56, 53.21], [-8.5, 3.29, 53.09], [-3.77, 4.01, 52.31], [-6.94, 3.97, 52.15], [-0.6, 3.97, 52.15], [-8.49, 0.63, 51.51], [-5.48, 0.62, 51.31], [-2.04, 0.63, 51.31], [-0.68, 2.81, 50.7], [-6.85, 2.8, 50.7], [-3.76, 2.75, 50.68], [-8.5, 1.76, 49.84], [-2.22, 1.78, 49.82], [-5.31, 1.78, 49.82], [-3.76, 0.9, 48.96], [-6.82, 0.88, 48.9], [-0.71, 0.87, 48.9], [-2.09, 3.17, 48.39], [-5.44, 3.17, 48.39], [-8.49, 3.19, 48.33], [-3.76, 4.08, 47.47], [-6.92, 4.09, 47.46], [-0.6, 4.08, 47.47], [-8.5, 0.4, 46.58], [-5.44, 0.44, 46.52], [-2.09, 0.45, 46.53], [-0.7, 2.73, 46.04], [-6.82, 2.73, 46.04], [-3.77, 2.68, 45.99], [-8.5, 1.8, 45.1], [-2.19, 1.8, 45.1], [-5.33, 1.8, 45.1], [-3.76, 0.92, 44.21], [-6.82, 0.88, 44.16], [-0.7, 0.87, 44.17], [-2.09, 3.16, 43.68], [-5.43, 3.16, 43.68], [-8.49, 3.2, 43.63], [-3.76, 4.08, 42.74], [-6.92, 4.09, 42.74], [-0.6, 4.08, 42.74], [-8.5, 0.4, 41.85], [-5.44, 0.44, 41.8], [-2.09, 0.45, 41.81], [-0.7, 2.73, 41.32], [-6.82, 2.73, 41.32], [-3.77, 2.68, 41.27], [-8.5, 1.8, 40.38], [-2.19, 1.8, 40.38], [-5.33, 1.8, 40.38], [-3.76, 0.92, 39.49], [-6.82, 0.88, 39.42], [-0.71, 0.88, 39.43], [-2.08, 3.15, 38.91], [-5.44, 3.16, 38.91], [-8.5, 3.17, 38.85], [-3.77, 4.06, 38.02], [-6.95, 4.08, 38.02], [-0.58, 4.07, 38.04], [-8.49, 0.48, 37.14], [-5.4, 0.54, 37.12], [-2.13, 0.53, 37.15], [-0.75, 2.93, 36.48], [-6.77, 2.92, 36.49], [-3.77, 2.92, 36.35], [-8.49, 1.77, 35.53], [-2.18, 1.7, 35.72], [-5.31, 1.72, 35.71], [-3.75, 1.04, 34.75], [-6.72, 1.27, 34.6], [-0.79, 1.19, 34.66], [-11.48, 3.55, 53.2], [-14.99, 3.56, 53.21], [-17.96, 3.29, 53.09], [-13.24, 4.01, 52.31], [-16.41, 3.97, 52.15], [-10.06, 3.97, 52.15], [-17.96, 0.63, 51.51], [-14.95, 0.62, 51.31], [-11.5, 0.63, 51.31], [-10.14, 2.81, 50.7], [-16.31, 2.8, 50.7], [-13.23, 2.75, 50.68], [-17.96, 1.76, 49.84], [-11.68, 1.78, 49.82], [-14.78, 1.78, 49.82], [-13.23, 0.9, 48.96], [-16.29, 0.88, 48.9], [-10.17, 0.87, 48.9], [-11.55, 3.17, 48.39], [-14.91, 3.17, 48.39], [-17.96, 3.19, 48.33], [-13.23, 4.08, 47.47], [-16.39, 4.09, 47.46], [-10.06, 4.08, 47.47], [-17.96, 0.4, 46.58], [-14.9, 0.44, 46.52], [-11.55, 0.45, 46.53], [-10.17, 2.73, 46.04], [-16.28, 2.73, 46.04], [-13.23, 2.68, 45.99], [-17.96, 1.8, 45.1], [-11.66, 1.8, 45.1], [-14.8, 1.8, 45.1], [-13.22, 0.92, 44.21], [-16.28, 0.88, 44.16], [-10.17, 0.87, 44.17], [-11.55, 3.16, 43.68], [-14.9, 3.16, 43.68], [-17.95, 3.2, 43.63], [-13.23, 4.08, 42.74], [-16.39, 4.09, 42.74], [-10.06, 4.08, 42.74], [-17.96, 0.4, 41.85], [-14.9, 0.44, 41.8], [-11.55, 0.45, 41.81], [-10.17, 2.73, 41.32], [-16.28, 2.73, 41.32], [-13.23, 2.68, 41.27], [-17.96, 1.8, 40.38], [-11.66, 1.8, 40.38], [-14.8, 1.8, 40.38], [-13.22, 0.91, 39.49], [-16.29, 0.87, 39.43], [-10.17, 0.89, 39.42], [-11.54, 3.16, 38.91], [-14.9, 3.15, 38.91], [-17.96, 3.16, 38.86], [-13.22, 4.06, 38.02], [-16.41, 4.07, 38.04], [-10.04, 4.08, 38.02], [-17.96, 0.47, 37.17], [-14.86, 0.52, 37.15], [-11.59, 0.54, 37.12], [-10.22, 2.93, 36.48], [-16.25, 2.92, 36.49], [-13.23, 2.92, 36.34], [-17.96, 1.73, 35.58], [-11.68, 1.73, 35.71], [-14.81, 1.7, 35.72], [-13.24, 1.04, 34.75], [-16.2, 1.19, 34.66], [-10.27, 1.26, 34.61]], "relaxed_positions_A": [[-12.31, 2.82, 7.27], [-14.2, 4.54, 7.48], [-12.3, 2.26, 9.74], [-14.2, 0.55, 9.96], [-12.3, 4.04, 12.79], [-14.2, 2.34, 13.05], [-12.3, 0.05, 15.28], [-14.2, 1.75, 15.55], [-12.3, 2.82, 18.24], [-14.2, 4.52, 18.51], [-12.3, 2.23, 20.73], [-14.2, 0.53, 21.0], [-12.3, 4.04, 23.69], [-14.2, 2.34, 23.96], [-12.3, 0.05, 26.19], [-14.2, 1.75, 26.45], [-12.26, 2.88, 29.3], [-14.16, 0.03, 29.42], [-12.3, 2.29, 31.81], [-14.21, 0.56, 31.89], [-8.52, 2.82, 7.27], [-10.41, 4.54, 7.48], [-8.52, 2.26, 9.74], [-10.41, 0.55, 9.96], [-8.52, 4.04, 12.79], [-10.41, 2.34, 13.05], [-8.52, 0.05, 15.28], [-10.41, 1.75, 15.55], [-8.52, 2.82, 18.24], [-10.41, 4.52, 18.51], [-8.52, 2.23, 20.73], [-10.41, 0.53, 21.0], [-8.52, 4.04, 23.69], [-10.41, 2.34, 23.96], [-8.52, 0.05, 26.19], [-10.41, 1.75, 26.45], [-8.5, 2.87, 29.32], [-10.39, 0.03, 29.44], [-8.5, 2.28, 31.84], [-10.4, 0.54, 31.95], [-4.74, 2.82, 7.27], [-6.63, 4.54, 7.48], [-4.73, 2.26, 9.74], [-6.63, 0.55, 9.96], [-4.73, 4.04, 12.79], [-6.62, 2.34, 13.05], [-4.73, 0.05, 15.28], [-6.62, 1.75, 15.55], [-4.73, 2.82, 18.24], [-6.62, 4.52, 18.51], [-4.73, 2.23, 20.73], [-6.62, 0.53, 21.0], [-4.73, 4.04, 23.69], [-6.62, 2.34, 23.96], [-4.73, 0.05, 26.19], [-6.62, 1.75, 26.45], [-4.74, 2.88, 29.3], [-6.62, 0.03, 29.44], [-4.71, 2.29, 31.81], [-6.61, 0.55, 31.95], [-0.95, 2.82, 7.27], [-2.84, 4.54, 7.48], [-0.95, 2.26, 9.74], [-2.84, 0.55, 9.96], [-0.95, 4.04, 12.79], [-2.84, 2.34, 13.05], [-0.95, 0.05, 15.28], [-2.84, 1.75, 15.55], [-0.95, 2.82, 18.24], [-2.84, 4.52, 18.51], [-0.95, 2.23, 20.73], [-2.84, 0.53, 21.0], [-0.95, 4.04, 23.69], [-2.84, 2.34, 23.96], [-0.95, 0.05, 26.19], [-2.84, 1.75, 26.45], [-0.94, 2.9, 29.2], [-2.85, 0.03, 29.42], [-0.93, 2.32, 31.68], [-2.8, 0.57, 31.89], [-16.09, 2.82, 7.27], [-17.98, 4.54, 7.48], [-16.09, 2.26, 9.74], [-17.98, 0.55, 9.96], [-16.09, 4.04, 12.79], [-17.98, 2.34, 13.05], [-16.09, 0.05, 15.28], [-17.98, 1.75, 15.55], [-16.09, 2.82, 18.24], [-17.98, 4.52, 18.51], [-16.09, 2.23, 20.73], [-17.98, 0.53, 21.0], [-16.09, 4.04, 23.69], [-17.98, 2.34, 23.96], [-16.09, 0.05, 26.19], [-17.98, 1.75, 26.45], [-16.07, 2.9, 29.2], [-17.97, 0.04, 29.42], [-16.08, 2.32, 31.68], [-17.97, 0.6, 31.89], [-2.01, 3.57, 53.2], [-5.53, 3.58, 53.21], [-8.5, 3.31, 53.09], [-3.77, 4.03, 52.31], [-6.94, 3.99, 52.15], [-0.59, 3.99, 52.15], [-8.49, 0.65, 51.51], [-5.48, 0.64, 51.31], [-2.04, 0.65, 51.31], [-0.68, 2.83, 50.7], [-6.85, 2.82, 50.7], [-3.76, 2.77, 50.68], [-8.5, 1.78, 49.84], [-2.22, 1.8, 49.82], [-5.31, 1.8, 49.82], [-3.76, 0.91, 48.96], [-6.82, 0.9, 48.9], [-0.7, 0.89, 48.9], [-2.09, 3.19, 48.39], [-5.44, 3.19, 48.39], [-8.49, 3.21, 48.33], [-3.76, 4.1, 47.47], [-6.92, 4.11, 47.46], [-0.6, 4.1, 47.47], [-8.5, 0.42, 46.58], [-5.44, 0.46, 46.52], [-2.09, 0.46, 46.53], [-0.7, 2.75, 46.04], [-6.82, 2.75, 46.04], [-3.77, 2.7, 45.99], [-8.49, 1.82, 45.1], [-2.19, 1.82, 45.1], [-5.33, 1.82, 45.1], [-3.76, 0.94, 44.21], [-6.82, 0.9, 44.16], [-0.7, 0.89, 44.17], [-2.09, 3.18, 43.68], [-5.43, 3.18, 43.68], [-8.49, 3.22, 43.63], [-3.76, 4.1, 42.74], [-6.92, 4.11, 42.74], [-0.6, 4.1, 42.74], [-8.5, 0.42, 41.85], [-5.44, 0.46, 41.8], [-2.09, 0.46, 41.8], [-0.7, 2.75, 41.32], [-6.82, 2.75, 41.32], [-3.77, 2.7, 41.27], [-8.49, 1.82, 40.38], [-2.19, 1.82, 40.38], [-5.33, 1.82, 40.38], [-3.76, 0.92, 39.51], [-6.82, 0.9, 39.45], [-0.71, 0.89, 39.46], [-2.09, 3.17, 38.94], [-5.44, 3.17, 38.93], [-8.49, 3.2, 38.86], [-3.77, 4.08, 38.01], [-6.95, 4.1, 38.01], [-0.58, 4.09, 38.03], [-8.5, 0.5, 37.16], [-5.41, 0.57, 37.15], [-2.12, 0.56, 37.17], [-0.75, 2.95, 36.51], [-6.76, 2.95, 36.5], [-3.76, 2.93, 36.35], [-8.5, 1.76, 35.52], [-2.19, 1.7, 35.71], [-5.31, 1.72, 35.69], [-3.75, 0.99, 34.8], [-6.74, 1.24, 34.66], [-0.77, 1.19, 34.7], [-11.48, 3.57, 53.2], [-14.99, 3.58, 53.21], [-17.96, 3.31, 53.09], [-13.24, 4.03, 52.31], [-16.4, 3.99, 52.15], [-10.06, 3.99, 52.15], [-17.96, 0.65, 51.51], [-14.95, 0.64, 51.31], [-11.5, 0.65, 51.31], [-10.14, 2.83, 50.7], [-16.31, 2.82, 50.7], [-13.23, 2.77, 50.68], [-17.96, 1.78, 49.84], [-11.68, 1.8, 49.82], [-14.77, 1.8, 49.82], [-13.22, 0.91, 48.96], [-16.29, 0.9, 48.9], [-10.17, 0.89, 48.9], [-11.55, 3.19, 48.39], [-14.91, 3.19, 48.39], [-17.96, 3.21, 48.33], [-13.23, 4.1, 47.47], [-16.39, 4.11, 47.46], [-10.06, 4.1, 47.47], [-17.96, 0.42, 46.58], [-14.9, 0.46, 46.52], [-11.55, 0.46, 46.53], [-10.17, 2.75, 46.04], [-16.28, 2.75, 46.04], [-13.23, 2.7, 45.99], [-17.96, 1.82, 45.1], [-11.66, 1.82, 45.1], [-14.8, 1.82, 45.1], [-13.22, 0.94, 44.21], [-16.28, 0.9, 44.16], [-10.16, 0.89, 44.17], [-11.55, 3.18, 43.68], [-14.9, 3.18, 43.68], [-17.95, 3.22, 43.63], [-13.23, 4.1, 42.74], [-16.39, 4.11, 42.74], [-10.06, 4.1, 42.74], [-17.96, 0.42, 41.85], [-14.9, 0.46, 41.8], [-11.55, 0.46, 41.8], [-10.17, 2.75, 41.32], [-16.28, 2.75, 41.32], [-13.23, 2.7, 41.27], [-17.96, 1.82, 40.38], [-11.66, 1.82, 40.38], [-14.8, 1.82, 40.38], [-13.22, 0.92, 39.51], [-16.28, 0.89, 39.46], [-10.17, 0.9, 39.45], [-11.54, 3.17, 38.94], [-14.9, 3.17, 38.93], [-17.96, 3.19, 38.87], [-13.22, 4.08, 38.01], [-16.41, 4.09, 38.02], [-10.04, 4.1, 38.01], [-17.96, 0.5, 37.19], [-14.87, 0.56, 37.17], [-11.58, 0.57, 37.15], [-10.23, 2.95, 36.5], [-16.24, 2.95, 36.51], [-13.23, 2.93, 36.35], [-17.96, 1.74, 35.56], [-11.68, 1.72, 35.69], [-14.8, 1.7, 35.71], [-13.24, 0.99, 34.8], [-16.22, 1.19, 34.7], [-10.25, 1.24, 34.66]], "largest_force_eV_per_A": 0.02}, "notes_on_the_results": {"warnings": ["The calculated cell of GeSe differs in shape from its measured one by over 5%, so the fit and the strains may not be the real crystal's."]}, "run_times": ["structure search with the learned potential PET-MAD and D3 (244 atoms): 339 s on 16 vCPUs (AMD EPYC).", "r²SCAN+rVV10 potentials and edges of a bulk crystal in our DFT code, 2 runs (8 to 18 atoms): 7 s each on 16 vCPUs (AMD EPYC).", "HSE06 band edges of a bulk crystal in our DFT code, 2 runs (8 to 18 atoms): 10 to 15 s each on 16 vCPUs (AMD EPYC, Intel Xeon).", "r²SCAN+rVV10 relaxation of a slab in our DFT code, 3 runs (100 to 244 atoms): 269 to 1,857 s each on 16 vCPUs (Intel Xeon).", "r²SCAN+rVV10 single point of a slab in our DFT code (244 atoms): 492 s on 60 vCPUs (Intel Xeon).", "r²SCAN+rVV10 single point of a slab in our DFT code, 2 runs (100 to 144 atoms): 131 to 187 s each on 16 vCPUs (Intel Xeon)."]}